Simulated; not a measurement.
{"formula": "Pd3Cu2Au8", "space_group": "P2/m", "property": "orbital make-up of the electronic states", "method": {"name": "r²SCAN, with Löwdin's projections of the states", "program": "our DFT code", "known_error": "In our tests on 61 crystals, our DFT code and VASP agreed within 0.05 eV on a centre and 1 point on a share nine times in ten, but another choice of orbitals often changes a share by 10 to 60% of itself, and typically moves a centre by 0.1 eV, or by 0.3 for an early metal's d and 0.7 for a metal's p."}, "notes": ["Our DFT code projects the states on free atoms' orbitals, made orthogonal by Löwdin's method, and our own script averages over energy, so counts and shares are approximate.", "A shell's centre is the mean energy of the middle 80% of its filled states, over all its element's atoms, and its marks are the means around their 10% and 90% points. Its count includes its share of the bonds, so a formally empty shell has one too.", "Energies are from the Fermi level, and states are counted down to −12 eV. A shell may have gaps between its marks, so its centre is a mean and needn't be a level. Weight in a distant band can pull a mark far out, and the centre too.", "Densities of states are of both spins, and are converged to about 5%, except beside narrow peaks and in dips. Those at the Fermi level are averaged over about 0.1 eV, so beside a steep edge they take in its tail.", "These states are calculated without spin–orbit coupling, which would split Au 5d."], "caution": "Some of these results are doubtful; see the notes after them.", "values": {"filled_shells": {"Pd 4d": {"electrons_per_atom": 9.4, "centre_eV": -2.17, "lower_mark_eV": -4.8, "upper_mark_eV": -0.8}, "Cu 3d": {"electrons_per_atom": 9.8, "centre_eV": -2.46, "lower_mark_eV": -4.5, "upper_mark_eV": -1.5}, "Au 5d": {"electrons_per_atom": 9.8, "centre_eV": -4.24, "lower_mark_eV": -6.1, "upper_mark_eV": -1.9}}, "states_at_the_fermi_level_per_eV_per_atom": 0.31, "mean_states_per_eV_per_atom_in_ranges_from_the_fermi_level": {"−1.5 to 0 eV": 0.99, "−0.3 to 0 eV": 0.3, "0 to 0.3 eV": 0.3, "0 to 1.5 eV": 0.29}, "shares_at_the_fermi_level_percent": {"Pd 4d": 31, "Au 5d": 17, "Cu 3d": 5, "the rest": 48}, "states_at_the_fermi_level_per_eV_per_atom_of_its_element": {"Pd 4d": 0.42, "Cu 3d": 0.097, "Au 5d": 0.084}}, "structure": {"cell": {"a": 6.404, "b": 4.039, "c": 8.449, "beta": 102.38}, "sites": [["Pd", "1a", 0, 0, 0], ["Pd", "2n", 0.2774, 0.5, 0.9224], ["Cu", "2m", 0.306, 0, 0.425], ["Au", "2m", 0.1087, 0, 0.6787], ["Au", "2m", 0.4368, 0, 0.1485], ["Au", "2n", 0.1522, 0.5, 0.2316], ["Au", "2n", 0.3916, 0.5, 0.6239]], "relaxed_in": "r²SCAN", "starting_structure": "a calculated one from the Alexandria database"}, "ground_state": {"method": "r²SCAN", "program": "our DFT code", "energy_above_hull_meV_per_atom": 51, "magnetic_order": "none"}, "notes_on_the_results": {"notes": ["Within 1.5 eV of the Fermi level the density of states, per eV and atom and averaged over about 0.1 eV, is highest (1.67) at −1.45 eV. Within 1.5 eV of the Fermi level it is lowest (0.27) at +0.65 eV.", "The rest of the states lies in shells that aren't named, such as most elements' outer s, or in no orbital, as between the atoms. At the Fermi level it is so large that the named shells are a poor description. Most metals' empty p shells aren't projected on, so their neighbours' counts and shares take in part of that weight."]}, "run_times": {"this_property": ["Our DFT code, r²SCAN single point with density of states (13 atoms, 270 k-points, 1,408-point k-mesh for the density of states): 2.2 min on 16 vCPUs (Intel Xeon)."]}}